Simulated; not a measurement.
{"formula": "Cu2MgTiS4", "space_group": "I-42m", "property": "refractive index and optical absorption", "method": {"name": "r²SCAN by independent particles, moved to HSE06's gap, without excitons, local fields, phonons or spin–orbit coupling", "program": "dft", "known_error": "In our tests on 54 crystals with direct gaps over 1.2 eV, it missed the refractive index measured below the gap by 3% on average, while Abbe numbers were about a quarter too high, and absorption near the edge was often only half the measured."}, "notes": ["The onsets share the error of HSE06's gap. In our tests on nine compounds of Cu with an early transition metal, HSE06 was usually too wide, by 0.3 eV on average, and in two such oxides of Ag it was within 0.25.", "Coordinates of k are in the reciprocal axes of the conventional cell.", "The remaining notes are on the crystal's structure and ground state.", "r²SCAN puts Cu's and Ag's filled d levels too high, so such a compound's gap is typically 0.6 to 1.1 eV too narrow, and can close."], "caution": "Some of these results are doubtful; see the notes after them.", "values": {"refractive_index_at_long_wavelengths": 2.76, "electronic_permittivity": 7.61, "refractive_index_at_589_nm": 3.33, "refractive_index_at_589_nm_by_polarisation": {"across c": 3.15, "along c": 3.67}, "birefringence_at_long_wavelengths": 0.241, "birefringence_at_589_nm": 0.523, "abbe_number": null, "onset_of_direct_absorption_at_1_per_μm_eV": 2.04, "onset_above_band_gap_eV": 0.09, "onset_of_direct_absorption_at_10_per_μm_eV": 2.47, "direct_absorption_at_589_nm_per_μm": 1.6, "efficiency_of_an_ideal_solar_cell_0.5_μm_thick_by_direct_absorption_percent": 21.1}, "structure": {"cell": {"a": 5.466, "c": 10.481}, "sites": [["Cu", "4d", 0, 0.5, 0.25], ["Mg", "2a", 0, 0, 0], ["Ti", "2b", 0, 0, 0.5], ["S", "8i", 0.2373, 0.2373, 0.3694]], "relaxed_in": "r²SCAN", "starting_structure": "a calculated one from the Alexandria database"}, "ground_state": {"method": "r²SCAN", "program": "dft", "energy_above_hull_meV_per_atom": 45, "magnetic_order": "none"}, "notes_on_the_results": {"notes": ["Every transition is moved up by 0.95 eV, which makes the least direct gap 1.95 eV, as in HSE06. That is also its band gap.", "The transition across r²SCAN's least direct gap, at the zone-boundary point k = (0, 0, 1), is weak: its Kane energy 2|p|²/m is 0.18 eV, as a mean over polarisations (0.27 across c and 0.00 along c). That is summed over the 2 transitions within about 0.03 eV of the lowest. The first transition at that point whose mean Kane energy is 1 eV or more lies 0.79 eV higher.", "Some polarisation reaches 1 per μm at 2.00 eV, and at 2.09 eV all of them do, a spread of 0.10 eV. By axis, it is first reached at 2.00 eV across c and 2.09 eV along c.", "Up to 9 eV, the mean ε₂, smoothed, has peaks of 12 at 3.0 eV, 11 at 3.6 eV and 6.8 at 6.9 eV.", "Light of 589 nm lies above the direct gap, so the index there is the real part of a complex one, which we haven't tested and which can change fast with the wavelength. The mean index rises by 0.6458 from 656 to 486 nm, for an Abbe number of 3.6, which doesn't count, since the crystal absorbs at or near those wavelengths.", "Sunlight (AM1.5G) offers 15.8 mA/cm² above the band gap of 1.95 eV, of which a film 500 nm thick on a mirror, with no reflection at its front, absorbs 14.0. With only the radiative loss of a perfect absorber with that gap, a film's efficiency would be 21.1%."]}, "run_times": {"this_property": ["HSE06 single point with band energies (8 atoms, 5×5×5 k-mesh, bands at 5 k-points): 42 s on 16 vCPUs (AMD EPYC).", "r²SCAN single point with independent-particle optics, 2 runs (8 atoms, 5×5×5 k-mesh): 12 s (1 k-point for the optics, 17 empty bands) and 76 s (36 empty bands) on 4 vCPUs (AMD EPYC).", "Together these used 17 vCPU-minutes."]}}